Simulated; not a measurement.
{"formula": "Li2(OH)I", "space_group": "Pnma", "property": "point defect", "of": {"defect": "interstitial H"}, "method": {"name": "r²SCAN supercell at one k-point, searched from several starting structures in PBEsol, corrected for its size, and set against HSE06's band edges", "program": "VASP 6.6.1, with our DFT code for the band edges and the permittivity, and pydefect 0.10.1 for the correction", "known_error": "Hydrogen's levels were 0.07 eV from measured ones on average in eight semiconductors, though in wide gaps it came out deep where a shallow state is also seen; formation energies were 0.5 eV off for Schottky and Frenkel pairs, nearly all in halides, and a like calculation of neutral oxygen vacancies was 0.8 eV off."}, "notes": ["Charges from +1 to −1 were calculated, in a supercell of 80 atoms whose images lie 12.3 Å apart. There, at one mean-value k-point, away from Γ, VASP relaxed ten defect structures with PBEsol, and then, with r²SCAN, the best at each charge that the defect held. A relaxation stops, often at its first step in the second functional, once it is predicted to gain under 4 meV more in the first or 8 meV in the second, and that gain is counted. One that runs out of steps may have up to 50 meV left. The size correction (after Kumagai and Oba) uses a static permittivity of 4.3 to 5.0 by axis.", "The remaining notes are on the crystal's structure and ground state.", "The gap in r²SCAN is typically 20 to 30% too narrow, by our tests.", "With spin–orbit coupling a gap in r²SCAN is usually too narrow, so it needn't be nearer the real one than the gap without."], "caution": "Some of these results are doubtful; see the notes after them.", "values": {"host_band_gap_eV": 5.45, "stable_charges": [1, -1], "transition_levels": [{"charges": "+1/-1", "above_valence_band_eV": 3.3, "below_conduction_band_eV": 2.15}], "formation_energy_with_fermi_level_at_valence_band_top_eV": {"+1": -0.97, "0": 2.88, "-1": 5.63}, "formation_energy_with_fermi_level_in_mid_gap_eV": 1.76, "growth_for_these_energies": {"favours_the_defect": "most", "chemical_potentials_from_elements_at_0_K_eV": {"H": -0.71}, "in_equilibrium_with": ["H₂ gas at 1000 K and 1 bar"]}, "opposite_growth": {"chemical_potentials_from_elements_at_0_K_eV": {"H": -0.82}, "in_equilibrium_with": ["I₂ gas at 1000 K and 1 bar", "solid Li₂O from the Materials Project"], "adds_to_formation_energy_eV": 0.11}}, "structure": {"cell": {"a": 10.335, "b": 5.556, "c": 6.664}, "sites": [["Li", "8d", 0.1095, 0.0004, 0.061], ["O", "4c", 0.4804, 0.25, 0.4177], ["H", "4c", 0.4499, 0.25, 0.2804], ["I", "4c", 0.3258, 0.25, 0.9154]], "relaxed_in": "r²SCAN", "starting_structure": "a calculated one from the Materials Project"}, "ground_state": {"method": "r²SCAN", "program": "our DFT code", "energy_above_hull_meV_per_atom": 0, "magnetic_order": "none"}, "notes_on_the_results": {"notes": ["Aligned by the mean electrostatic potential, HSE06's valence-band top lies 0.39 eV below r²SCAN's, and its conduction-band bottom 0.08 eV above r²SCAN's, whose gap is 4.97 eV with the supercell's settings. These values leave out spin–orbit coupling, which narrows the ground state's gap by 0.24 eV. Unless it is said below, a deep level stays put while those edges move, so its depth changes by that edge's shift.", "The level (+1/−1) takes more than one electron at once (negative U), and there the charge 0 lies 0.55 eV higher.", "At a charge of +1, it has 1 O at 0.98 Å, and one Li atom has moved 2.3 Å away from it. At a charge of −1, it has 4 Li at 2.06 to 2.11 Å, and 4 Li atoms have moved 0.6 to 0.7 Å towards it.", "H₂, I₂ and O₂ are taken as no richer than at 1000 K and 1 bar, and all else is at 0 K. Steam and hydrogen's other gaseous compounds are counted only as solids at 0 K, so in a crystal that hydrogen reduces easily the true formation energy is higher. With the Fermi level less than 0.97 eV above the valence-band top its energy is below zero, so it would form until it had pushed the Fermi level back.", "Only its likeliest places were calculated, so a lower one may have been missed. At a charge of +1 it has pushed one Li so far that it may have taken that atom's site, and left that atom as the interstitial. The two may then cost less apart. Only the nearest neighbours are listed, so longer bonds may be left out. HSE06 often makes so wide a gap too narrow, by a few tenths of an eV or, in the widest, by over 2 eV, so levels may lie further from one edge or both than is given, and one just inside the true gap may be missed. The edges' error also passes into the formation energies of charged states, and of those with a shallow or localised carrier.", "The remaining notes are on the crystal's structure and ground state.", "The competing phase LiI in space group P6_3mc has its ions in tetrahedra, and isn't the usual form, which is rock salt."]}, "run_times": {"this_property": ["Our DFT code, r²SCAN single point (20 atoms, 24 k-points): 11 s on 4 vCPUs (AMD EPYC).", "Our DFT code, HSE06 single point with band energies (20 atoms, 18 k-points, bands at 2 k-points): 52 s on 16 vCPUs (AMD EPYC).", "Our DFT code, r²SCAN single point with band energies (20 atoms, 64 k-points, bands at 4 k-points): 17 s on 4 vCPUs (AMD EPYC).", "Our DFT code, r²SCAN DFPT Γ-point phonons, permittivity and Born charges with their ground state (20 atoms, 24 k-points, further k-points of its own for the field's response): 28 s on 16 vCPUs (AMD EPYC).", "pydefect, finite-size charge corrections, 10 runs: 2 to 3 s each on 4 vCPUs (Intel Xeon), summing to 23 s.", "Its runs, timed or not, include those on the perfect crystal, and any on an element, but not those behind its hull of competing phases."]}}